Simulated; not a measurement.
{"material": "KSbO₃/Ba₀.₅Pb₀.₅Hf₀.₂₅Ti₀.₇₅O₃ on SrTiO₃(001)", "family": "junctions of perovskite oxides", "design": {"substrate": "SrTiO3", "face": "001", "first": "KSbO3", "second": "Ba0.5Pb0.5Hf0.25Ti0.75O3"}, "junction": "KSbO₃/Ba₀.₅Pb₀.₅Hf₀.₂₅Ti₀.₇₅O₃ on SrTiO₃(001)", "structure": "perovskite", "substrate": "SrTiO₃", "face": "(001)", "method": {"program": "dft", "version": "0.2.0 for most permittivities and relaxations of superlattices", "settings": "PAW at 520 eV. Each layer is relaxed in r²SCAN as a strained bulk crystal. Its band edges are those of a dielectric-dependent hybrid, which is PBE0 with its share of exact exchange set once to the inverse of the layer's electronic permittivity in r²SCAN. r²SCAN adds the shifts from a finer k-mesh and from spin–orbit coupling. The potentials at the atoms of an r²SCAN superlattice line up the two layers, whose middles are held while the interfaces relax, and the barriers are the mean of its two interfaces'."}, "check_against_measurements": {"summary": "The barrier for holes was compared with five measured junctions (Schafranek et al., 2011; Treske et al., 2015; Baniecki et al., 2017; Kim et al., 2019; Hoffmann et al., 2026), which are too few for a verdict. Two of the five are photoemission values that their authors think 0.3 and 0.4 eV too small, and two more junctions were left out since laboratories disagree. Its mean error was 0.58 eV in a value, more than the measured values' mean size of 0.34 eV, and 0.43 eV in a change between two junctions, which beats predicting no change (0.73 eV) only through one of the five. Two barriers calculated as 1.1 eV were measured as 0.16 and 0.30 eV, and one calculated as −0.54 eV as 0.15 eV. HSE06, which hadn't been chosen beforehand, did better on the same five, with 0.37 eV in a value and 0.16 eV in a change. The barrier for electrons did worse than predicting no change, with a mean error of 1.2 eV on six junctions, whose values were derived from valence offsets and gaps, or from tunnelling fits that their authors call underestimates (Kim et al., 2017 and 2019; Cho et al., 2021). Alloys and the gaps are unchecked.", "properties": {"barrier for holes": {"bar": "missed, with too few cases, an error in a change of 0.43 eV, against a bar of 0.35 and 0.73 for predicting no change, and an error in a value of 0.58 eV, against a bar of 0.17", "least_change_taken_as_resolved": "0.75 eV"}}, "failed": {"barrier for electrons": "an error in a change of 0.83 eV, against a bar of 0.13 and 0.27 for predicting no change"}}, "warnings": "An alloy is one small ordered cell, the interfaces are undoped, and the atoms don't vibrate. Whether a layer could be grown, or would relax its strain, separate or take another structure, is untested. Each bulk layer keeps a centre of inversion, so a ferroelectric is calculated unpolarised. The superlattice's free planes can polarise. In five junctions with a titanate, barring their moves in the plane changed the r²SCAN line-up by up to 0.05 eV. Relaxed in the DFT code's r²SCAN, eleven alloys' lattice constants lay from 0.1% below to 0.8% above the interpolated ones, so an alloy's strains can be out by that much. Two B cations in equal amounts are in rock-salt order, whose gap may be far from a random alloy's. The layers share an AO plane at one interface and a BO₂ plane at the other, and the barriers are the mean of the two. Those planes leave no charge even where the cations' valences differ, so any electron gas is left out.", "definitions": "The barrier for electrons is the second layer's conduction edge less the first's, and that for holes is the first's valence edge less the second's. Of the four methods, the last is the result, and the only one that the check against measurements speaks of. The substrate only sets the lattice in the plane. Strain is positive under tension, against a lattice that in an alloy is interpolated linearly between calculated ones.", "barriers_from_the_first_layer_into_the_second_eV": {"r²SCAN": {"electrons": 2.048, "holes": -0.568}, "HSE06": {"electrons": 2.548, "holes": -1.027}, "dielectric-dependent hybrid": {"electrons": 2.383, "holes": -1.214}, "that hybrid with spin–orbit coupling": {"electrons": 2.362, "holes": -1.217}}, "calculated_alignment": "staggered (type II)", "layers": [{"material": "KSbO₃", "is_an_ordered_model_of_an_alloy": false, "strains_along_the_cell_vectors_in_the_plane_percent": [-1.46, -1.46], "principal_strains_in_the_plane_percent": [-1.46, -1.46], "strain_along_the_growth_percent": 0.57, "mean_bonds_A": {"Sb–O": 1.968}, "mean_B_O_B_angles_degrees": {"in the plane": 174.0, "across the plane": 179.7}, "electronic_permittivity_r2scan": 4.64, "share_of_exact_exchange": 0.216, "orbitals_of_the_edges_r2scan": {"valence": {"O 2p": 1.0}, "conduction": {"O 2s": 0.139, "O 2p": 0.501, "Sb 5s": 0.352, "K 4s": 0.006}}, "gap_eV": {"r²SCAN": 0.292, "HSE06": 1.047, "dielectric-dependent hybrid": 1.437, "that hybrid with spin–orbit coupling": 1.436}, "structure_before_relaxing_A": {"symbols": ["O", "O", "O", "O", "O", "O", "O", "O", "O", "O", "O", "O", "Sb", "Sb", "Sb", "Sb", "K", "K", "K", "K"], "cell": [[5.524, 0.0, 0.0], [0.0, 5.524, 0.0], [0.0, 0.0, 7.999412]], "positions": [[1.2429, 1.5191, -0.199962], [4.0049, 1.2429, 0.199962], [1.5191, 4.2811, -0.199962], [4.2811, 4.0049, 0.199962], [0.276232, 0.0, 1.999853], [2.485768, 2.762, 1.999853], [1.5191, 1.2429, 4.199668], [4.2811, 1.5191, 3.799744], [1.2429, 4.0049, 4.199668], [4.0049, 4.2811, 3.799744], [-0.276232, 0.0, 5.999559], [3.038232, 2.762, 5.999559], [0.0, 0.0, 0.0], [2.762, 2.762, 0.0], [0.0, 0.0, 3.999706], [2.762, 2.762, 3.999706], [2.762, 0.0, 1.999853], [0.0, 2.762, 1.999853], [2.762, 0.0, 5.999559], [0.0, 2.762, 5.999559]]}, "structure_after_relaxing_A": {"symbols": ["O", "O", "O", "O", "O", "O", "O", "O", "O", "O", "O", "O", "Sb", "Sb", "Sb", "Sb", "K", "K", "K", "K"], "cell": [[5.524, 0.0, 0.0], [0.0, 5.524, 0.0], [0.0, -0.00082, 7.974141]], "positions": [[1.308418, 1.452748, 7.970635], [4.070418, 1.308431, 0.003506], [1.453582, 4.214748, 7.970635], [4.215582, 4.070431, 0.003506], [0.004821, -0.000205, 1.993535], [2.757179, 2.761795, 1.993535], [1.453582, 1.308021, 3.990576], [4.215582, 1.453158, 3.983565], [1.308418, 4.070021, 3.990576], [4.070418, 4.215158, 3.983565], [5.519179, -0.000615, 5.980606], [2.766821, 2.761385, 5.980606], [0.0, 0.0, -0.0], [2.762, 2.762, -0.0], [0.0, -0.00041, 3.987071], [2.762, 2.76159, 3.987071], [2.76215, -0.000205, 1.993535], [-0.00015, 2.761795, 1.993535], [2.76185, -0.000615, 5.980606], [0.00015, 2.761385, 5.980606]]}}, {"material": "Ba₀.₅Pb₀.₅Hf₀.₂₅Ti₀.₇₅O₃", "is_an_ordered_model_of_an_alloy": true, "strains_along_the_cell_vectors_in_the_plane_percent": [-2.57, -2.57], "principal_strains_in_the_plane_percent": [-2.57, -2.57], "strain_along_the_growth_percent": 2.35, "mean_bonds_A": {"Hf–O": 2.057, "Ti–O": 1.969}, "mean_B_O_B_angles_degrees": {"in the plane": 171.9, "across the plane": 179.9}, "electronic_permittivity_r2scan": 6.23, "share_of_exact_exchange": 0.161, "orbitals_of_the_edges_r2scan": {"valence": {"O 2p": 0.753, "Pb 6s": 0.245}, "conduction": {"Ti 3d": 0.999}}, "gap_eV": {"r²SCAN": 1.772, "HSE06": 2.569, "dielectric-dependent hybrid": 2.606, "that hybrid with spin–orbit coupling": 2.58}, "structure_before_relaxing_A": {"symbols": ["O", "O", "O", "O", "O", "O", "O", "O", "O", "O", "O", "O", "Hf", "Ti", "Ti", "Ti", "Ba", "Pb", "Ba", "Pb"], "cell": [[5.524, 0.0, 0.0], [0.0, 5.524, 0.0], [0.0, 0.0, 8.145502]], "positions": [[1.2429, 1.5191, -0.203627], [4.0049, 1.2429, 0.203627], [1.5191, 4.2811, -0.203627], [4.2811, 4.0049, 0.203627], [0.276214, 0.0, 2.036375], [2.485786, 2.762, 2.036375], [1.2429, 1.5191, 4.276378], [4.0049, 1.2429, 3.869124], [1.5191, 4.2811, 4.276378], [4.2811, 4.0049, 3.869124], [-0.276214, 0.0, 6.109126], [3.038214, 2.762, 6.109126], [0.0, 0.0, 0.0], [2.762, 2.762, 0.0], [0.0, 0.0, 4.072751], [2.762, 2.762, 4.072751], [2.762, 0.0, 2.036375], [0.0, 2.762, 2.036375], [2.762, 0.0, 6.109126], [0.0, 2.762, 6.109126]]}, "structure_after_relaxing_A": {"symbols": ["O", "O", "O", "O", "O", "O", "O", "O", "O", "O", "O", "O", "Hf", "Ti", "Ti", "Ti", "Ba", "Pb", "Ba", "Pb"], "cell": [[5.524, 0.0, 0.0], [0.0, 5.524, 0.0], [0.000179, -0.000112, 8.20766]], "positions": [[1.253978, 1.595169, 8.206832], [3.934077, 1.260616, 0.000242], [1.590101, 4.263272, 8.207418], [4.2702, 3.928719, 0.000828], [0.000767, 0.00044, 2.112382], [2.760079, 2.761742, 2.087599], [1.399953, 1.359816, 4.104436], [4.181813, 1.417277, 4.103505], [1.342366, 4.106611, 4.104155], [4.124226, 4.164072, 4.103224], [5.523412, -0.000553, 6.095277], [2.764099, 2.762145, 6.120061], [-0.0, -0.0, -0.0], [2.762, 2.762, -0.0], [8.9e-05, -5.6e-05, 4.10383], [2.762089, 2.761944, 4.10383], [2.762452, -0.000181, 2.100568], [0.002199, 2.761655, 2.121645], [2.761727, 6.9e-05, 6.107092], [-0.002021, 2.762233, 6.086014]]}}], "superlattice": {"thicknesses_A": {"Ba₀.₅Pb₀.₅Hf₀.₂₅Ti₀.₇₅O₃": 22.6, "KSbO₃": 25.9}, "atoms_held": [1, 3, 6, 8, 11, 14, 17, 20, 23, 26, 29, 31, 34, 36, 39, 42, 45, 48, 51, 53, 56, 59, 63, 66, 70, 73, 76, 79, 82, 85, 89, 92, 95, 98, 102, 105, 108, 111, 115, 118], "structure_before_relaxing_A": {"symbols": ["O", "O", "O", "O", "O", "O", "O", "O", "O", "O", "O", "O", "O", "O", "O", "O", "O", "O", "O", "O", "O", "O", "O", "O", "O", "O", "O", "O", "O", "O", "O", "O", "O", "Hf", "Hf", "Hf", "Ti", "Ti", "Ti", "Ti", "Ti", "Ti", "Ti", "Ti", "Ba", "Ba", "Ba", "Pb", "Pb", "Pb", "Ba", "Ba", "Pb", "Pb", "Pb", "O", "O", "O", "O", "O", "O", "O", "O", "O", "O", "O", "O", "O", "O", "O", "O", "O", "O", "O", "O", "O", "O", "O", "O", "O", "O", "O", "O", "O", "O", "O", "O", "O", "O", "O", "O", "O", "O", "O", "Sb", "Sb", "Sb", "Sb", "Sb", "Sb", "Sb", "Sb", "Sb", "Sb", "Sb", "Sb", "Sb", "K", "K", "K", "K", "K", "K", "K", "K", "K", "K", "K", "K", "K"], "cell": [[5.524, 0.0, 0.0], [0.0, 5.524, 0.0], [0.000492, -0.002973, 48.487023]], "positions": [[1.254292, 1.592308, 48.486195], [1.253978, 1.595169, 8.206832], [1.254157, 1.595057, 16.414492], [3.934256, 1.260504, 8.207902], [3.934435, 1.260392, 16.415562], [1.590414, 4.260411, 48.486781], [1.590101, 4.263272, 8.207418], [1.59028, 4.26316, 16.415078], [4.270379, 3.928607, 8.208488], [4.270558, 3.928495, 16.416148], [0.000767, 0.00044, 2.112382], [0.000946, 0.000328, 10.320042], [0.001125, 0.000216, 18.527702], [2.760079, 2.761742, 2.087599], [2.760258, 2.76163, 10.295259], [2.760437, 2.761518, 18.502919], [1.399953, 1.359816, 4.104436], [1.400132, 1.359704, 12.312096], [1.400311, 1.359592, 20.519756], [4.181813, 1.417277, 4.103505], [4.181992, 1.417165, 12.311165], [4.182171, 1.417053, 20.518825], [1.342366, 4.106611, 4.104155], [1.342545, 4.106499, 12.311815], [1.342724, 4.106387, 20.519475], [4.124226, 4.164072, 4.103224], [4.124405, 4.16396, 12.310884], [4.124584, 4.163848, 20.518544], [5.523412, 5.523447, 6.095277], [5.523591, -0.000665, 14.302937], [2.764099, 2.762145, 6.120061], [2.764278, 2.762033, 14.327721], [2.764457, 2.761921, 22.535381], [0.0, 0.0, 0.0], [0.000179, -0.000112, 8.20766], [0.000358, -0.000224, 16.41532], [2.762179, 2.761888, 8.20766], [2.762358, 2.761776, 16.41532], [8.9e-05, -5.6e-05, 4.10383], [0.000268, -0.000168, 12.31149], [0.000447, -0.00028, 20.51915], [2.762089, 2.761944, 4.10383], [2.762268, 2.761832, 12.31149], [2.762447, 2.76172, 20.51915], [2.762452, 5.523819, 2.100568], [2.762631, -0.000293, 10.308228], [2.76281, -0.000405, 18.515888], [0.002199, 2.761655, 2.121645], [0.002378, 2.761543, 10.329305], [0.002557, 2.761431, 18.536965], [2.761727, 6.9e-05, 6.107092], [2.761906, -4.3e-05, 14.314752], [5.521979, 2.762233, 6.086014], [5.522158, 2.762121, 14.293674], [5.522337, 2.762009, 22.501334], [1.30891, 1.453055, 24.561094], [1.30891, 1.452235, 32.535235], [1.30891, 1.451415, 40.509376], [4.07091, 1.307918, 24.568106], [4.07091, 1.307098, 32.542247], [4.07091, 1.306278, 40.516388], [4.070418, 1.308431, 0.003506], [1.454074, 4.215055, 24.561094], [1.454074, 4.214235, 32.535235], [1.454074, 4.213415, 40.509376], [4.216074, 4.069918, 24.568106], [4.216074, 4.069098, 32.542247], [4.216074, 4.068278, 40.516388], [4.215582, 4.070431, 0.003506], [0.005313, -0.000718, 26.558135], [0.005313, -0.001538, 34.532276], [0.005313, -0.002358, 42.506417], [2.757671, 2.761282, 26.558135], [2.757671, 2.760462, 34.532276], [2.757671, 2.759642, 42.506417], [1.454074, 1.307508, 28.555176], [1.454074, 1.306688, 36.529317], [1.454074, 1.305868, 44.503458], [4.216074, 1.452645, 28.548165], [4.216074, 1.451825, 36.522306], [4.216074, 1.451005, 44.496447], [1.30891, 4.069508, 28.555176], [1.30891, 4.068688, 36.529317], [1.30891, 4.067868, 44.503458], [4.07091, 4.214645, 28.548165], [4.07091, 4.213825, 36.522306], [4.07091, 4.213005, 44.496447], [5.519671, -0.000308, 22.571065], [5.519671, -0.001128, 30.545206], [5.519671, -0.001948, 38.519347], [5.519671, -0.002768, 46.493488], [2.767313, 2.760872, 30.545206], [2.767313, 2.760052, 38.519347], [2.767313, 2.759232, 46.493488], [0.000492, -0.000513, 24.5646], [0.000492, -0.001333, 32.538741], [0.000492, -0.002153, 40.512882], [2.762492, 2.761487, 24.5646], [2.762492, 2.760667, 32.538741], [2.762492, 2.759847, 40.512882], [2.762, 2.762, -0.0], [0.000492, -0.000923, 28.551671], [0.000492, -0.001743, 36.525812], [0.000492, -0.002563, 44.499953], [2.762492, 2.761077, 28.551671], [2.762492, 2.760257, 36.525812], [2.762492, 2.759437, 44.499953], [2.762642, -0.000718, 26.558135], [2.762642, -0.001538, 34.532276], [2.762642, -0.002358, 42.506417], [0.000342, 2.761282, 26.558135], [5.524342, 2.760462, 34.532276], [5.524342, 2.759642, 42.506417], [2.762342, -0.000308, 22.571065], [2.762342, -0.001128, 30.545206], [2.762342, -0.001948, 38.519347], [2.762342, -0.002768, 46.493488], [0.000642, 2.760872, 30.545206], [0.000642, 2.760052, 38.519347], [0.000642, 2.759232, 46.493488]]}, "structure_after_relaxing_A": {"symbols": ["O", "O", "O", "O", "O", "O", "O", "O", "O", "O", "O", "O", "O", "O", "O", "O", "O", "O", "O", "O", "O", "O", "O", "O", "O", "O", "O", "O", "O", "O", "O", "O", "O", "Hf", "Hf", "Hf", "Ti", "Ti", "Ti", "Ti", "Ti", "Ti", "Ti", "Ti", "Ba", "Ba", "Ba", "Pb", "Pb", "Pb", "Ba", "Ba", "Pb", "Pb", "Pb", "O", "O", "O", "O", "O", "O", "O", "O", "O", "O", "O", "O", "O", "O", "O", "O", "O", "O", "O", "O", "O", "O", "O", "O", "O", "O", "O", "O", "O", "O", "O", "O", "O", "O", "O", "O", "O", "O", "O", "Sb", "Sb", "Sb", "Sb", "Sb", "Sb", "Sb", "Sb", "Sb", "Sb", "Sb", "Sb", "Sb", "K", "K", "K", "K", "K", "K", "K", "K", "K", "K", "K", "K", "K"], "cell": [[5.524, 0.0, 0.0], [0.0, 5.524, 0.0], [0.000492, -0.002973, 48.487023]], "positions": [[1.263269, 1.55859, 48.611239], [1.253978, 1.595169, 8.206832], [1.266347, 1.587543, 16.397148], [3.934256, 1.260504, 8.207902], [3.936434, 1.267464, 16.418722], [1.558094, 4.254356, 48.551112], [1.590101, 4.263272, 8.207418], [1.588364, 4.256402, 16.419067], [4.270379, 3.928607, 8.208488], [4.258542, 3.93627, 16.398356], [0.000511, -4.1e-05, 2.157089], [0.000946, 0.000328, 10.320042], [0.000228, 0.001407, 18.53599], [2.7634, 2.762447, 2.095492], [2.760258, 2.76163, 10.295259], [2.761907, 2.761103, 18.541846], [1.400679, 1.370807, 4.132233], [1.400132, 1.359704, 12.312096], [1.372119, 1.383043, 20.511423], [4.173203, 1.419698, 4.129675], [4.181992, 1.417165, 12.311165], [4.18648, 1.417422, 20.515133], [1.351678, 4.107903, 4.133044], [1.342545, 4.106499, 12.311815], [1.337788, 4.105864, 20.51238], [4.124388, 4.156625, 4.134156], [4.124405, 4.16396, 12.310884], [4.152301, 4.14047, 20.510504], [5.523511, 5.527938, 6.111924], [5.523591, -0.000665, 14.302937], [2.762474, 2.761366, 6.129816], [2.764278, 2.762033, 14.327721], [2.762096, 2.762303, 22.562907], [-0.000304, -0.00034, -0.058725], [0.000179, -0.000112, 8.20766], [0.00035, -2.1e-05, 16.444158], [2.762179, 2.761888, 8.20766], [2.762386, 2.761937, 16.360084], [-0.000777, -0.003806, 4.088366], [0.000268, -0.000168, 12.31149], [0.000518, -0.000281, 20.563471], [2.760839, 2.759527, 4.1698], [2.762268, 2.761832, 12.31149], [2.76248, 2.761844, 20.472722], [2.761994, 5.523463, 2.142935], [2.762631, -0.000293, 10.308228], [2.762617, -0.000295, 18.542253], [-0.002435, 2.758514, 2.188428], [0.002378, 2.761543, 10.329305], [0.001296, 2.760918, 18.57893], [2.762043, -0.000169, 6.120693], [2.761906, -4.3e-05, 14.314752], [5.524062, 2.75835, 6.106299], [5.522158, 2.762121, 14.293674], [5.524176, 2.761857, 22.355094], [1.228817, 1.528404, 24.518489], [1.30891, 1.452235, 32.535235], [1.306728, 1.452531, 40.500434], [4.013042, 1.246249, 24.540261], [4.07091, 1.307098, 32.542247], [4.069631, 1.303504, 40.505367], [3.96763, 1.269585, 0.066778], [1.511288, 4.277189, 24.540055], [1.454074, 4.214235, 32.535235], [1.455608, 4.215683, 40.500863], [4.295193, 3.994865, 24.519806], [4.216074, 4.069098, 32.542247], [4.218872, 4.066581, 40.50593], [4.260353, 3.964478, 0.122145], [0.001255, -0.000328, 26.546961], [0.005313, -0.001538, 34.532276], [0.003425, -0.002214, 42.485074], [2.761226, 2.761579, 26.537752], [2.757671, 2.760462, 34.532276], [2.760411, 2.758976, 42.486725], [1.458353, 1.303494, 28.542026], [1.454074, 1.306688, 36.529317], [1.426912, 1.339114, 44.478595], [4.219746, 1.456961, 28.540715], [4.216074, 1.451825, 36.522306], [4.183265, 1.423674, 44.475388], [1.305001, 4.065823, 28.543567], [1.30891, 4.068688, 36.529317], [1.342412, 4.095162, 44.477433], [4.066224, 4.219231, 28.53952], [4.07091, 4.213825, 36.522306], [4.099262, 4.179206, 44.47571], [5.524442, -0.001553, 22.559823], [5.521419, -0.000922, 30.540244], [5.519671, -0.001948, 38.519347], [5.524252, -0.002094, 46.4185], [2.765474, 2.760923, 30.539364], [2.767313, 2.760052, 38.519347], [2.764001, 2.7597, 46.483204], [5.4e-05, -0.000482, 24.551567], [0.000492, -0.001333, 32.538741], [0.00057, -0.002344, 40.500304], [2.761973, 2.761635, 24.533995], [2.762492, 2.760667, 32.538741], [2.762798, 2.759618, 40.506876], [2.761603, 2.762521, 0.007918], [0.000201, -0.000638, 28.54544], [0.000492, -0.001743, 36.525812], [0.000927, -0.002591, 44.459285], [2.762447, 2.761341, 28.541234], [2.762492, 2.760257, 36.525812], [2.762838, 2.759395, 44.478943], [2.762256, -0.000547, 26.554281], [2.762642, -0.001538, 34.532276], [2.762918, -0.002611, 42.493339], [0.000323, 2.761532, 26.555742], [5.524342, 2.760462, 34.532276], [5.524921, 2.759326, 42.493916], [2.76219, -0.000196, 22.457272], [2.762214, -0.000772, 30.542245], [2.762342, -0.001948, 38.519347], [2.762883, -0.002917, 46.441905], [0.00055, 2.761192, 30.542298], [0.000642, 2.760052, 38.519347], [0.000659, 2.758987, 46.459301]]}}, "run_times": ["r²SCAN relaxation of a strained layer in the DFT code, 4 runs (20 atoms): 24 to 76 s each on 16 vCPUs (AMD EPYC).", "r²SCAN bands and permittivity of a strained layer in the DFT code, 2 runs (20 atoms): 67 to 102 s each on 16 vCPUs (AMD EPYC).", "r²SCAN, HSE06, dielectric-dependent hybrid and spin–orbit levels of a strained layer in the DFT code, 2 runs (20 atoms): 241 to 312 s each on 16 vCPUs (Intel Xeon).", "r²SCAN relaxation of the superlattice (120 atoms): 318 s on 16 vCPUs (AMD EPYC)."]}